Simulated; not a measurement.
{"formula": "C16H8O8Th", "space_group": "C2/c", "property": "orbital make-up of the electronic states", "method": {"name": "r²SCAN+rVV10, with Löwdin's projections of the states", "program": "our DFT code", "known_error": "In our tests on 61 crystals, our DFT code and VASP agreed within 0.05 eV on a centre and 1 point on a share nine times in ten, but another choice of orbitals often changes a share by 10 to 60% of itself, and typically moves a centre by 0.1 eV, or by 0.3 for an early metal's d and 0.7 for a metal's p."}, "notes": ["Our DFT code projects the states on free atoms' orbitals, made orthogonal by Löwdin's method, and our own script averages over energy, so counts and shares are approximate.", "A shell's centre is the mean energy of the middle 80% of its filled states, over all its element's atoms, and its marks are the means around their 10% and 90% points. Its count includes its share of the bonds, so a formally empty shell has one too.", "What a shell has below the lowest energy that is counted, as in the 2s bands of N, O and F, is left out, so its count can be short.", "Energies are from the valence-band top, and states are counted down to −12 eV. A shell may have gaps between its marks, so its centre is a mean and needn't be a level. Weight in a distant band can pull a mark far out, and the centre too.", "The shares of the highest filled and the lowest empty state are means over any states that are degenerate with them. Those within 0.3 eV can differ, since a flatter band nearby can outweigh that state.", "In reality the 5f states of Th are much changed by spin–orbit coupling and by correlation, which are left out, so their figures are only a rough guide.", "The rest of the states lies in shells that aren't named, such as most elements' outer s, or in no orbital, as between the atoms. Most metals' empty p shells aren't projected on, so their neighbours' counts and shares take in part of that weight.", "The d shell of Th is wide enough to take in part of the neighbours' states, so its weight in the filled states can be too high.", "The f shell of Th is empty in the free atom, so its count is mixed in from other states, and its weight in the filled states depends much on the projection.", "r²SCAN puts the empty f levels of Th too low, so their share of the lowest empty states can be too high.", "These states are calculated without spin–orbit coupling, which would split Th 5f and Th 6d.", "The remaining notes are on the crystal's structure and ground state.", "The gap in r²SCAN+rVV10 is typically 20 to 30% too narrow, by our tests."], "values": {"filled_shells": {"Th 6d": {"electrons_per_atom": 1.4, "centre_eV": -4.71, "lower_mark_eV": -8.2, "upper_mark_eV": -1.3}, "Th 5f": {"electrons_per_atom": 0.6, "centre_eV": -2.79, "lower_mark_eV": -6.9, "upper_mark_eV": -0.7}, "H 1s": {"electrons_per_atom": 0.7, "centre_eV": -5.02, "lower_mark_eV": -9.0, "upper_mark_eV": -2.3}, "C 2p": {"electrons_per_atom": 2.6, "centre_eV": -4.33, "lower_mark_eV": -9.1, "upper_mark_eV": -0.5}, "O 2p": {"electrons_per_atom": 4.6, "centre_eV": -2.98, "lower_mark_eV": -6.9, "upper_mark_eV": -0.7}}, "shares_within_0.3_eV_of_the_valence_band_top_percent": {"C 2p": 76, "O 2p": 23, "the rest": 1}, "shares_within_0.3_eV_of_the_conduction_band_bottom_percent": {"C 2p": 69, "O 2p": 18, "Th 5f": 6, "Th 6d": 5, "the rest": 3}, "shares_of_the_highest_filled_state_percent": {"C 2p": 94, "O 2p": 6}, "shares_of_the_lowest_empty_state_percent": {"C 2p": 68, "O 2p": 17, "Th 6d": 8, "Th 5f": 4, "the rest": 3}}, "structure": {"cell": {"a": 11.655, "b": 17.941, "c": 9.182, "beta": 115.55}, "sites": [["Th", "4e", 0, 0.0203, 0.25], ["H", "8f", 0.0914, 0.4298, 0.0516], ["H", "8f", 0.1442, 0.4273, 0.5424], ["H", "8f", 0.1272, 0.1651, 0.7731], ["H", "8f", 0.2489, 0.2295, 0.2663], ["C", "8f", 0.0505, 0.4285, 0.1373], ["C", "8f", 0.0801, 0.4272, 0.4149], ["C", "8f", 0.1107, 0.1279, 0.0479], ["C", "8f", 0.1308, 0.431, 0.3021], ["C", "8f", 0.1816, 0.1914, 0.0221], ["C", "8f", 0.1813, 0.2025, 0.8714], ["C", "8f", 0.2306, 0.0551, 0.6404], ["C", "8f", 0.2502, 0.2391, 0.1507], ["O", "8f", 0.0645, 0.079, 0.938], ["O", "8f", 0.1001, 0.1245, 0.1782], ["O", "8f", 0.1587, 0.0689, 0.4942], ["O", "8f", 0.1928, 0.028, 0.739]], "relaxed_in": "r²SCAN+rVV10", "starting_structure": "a measured one from the Crystallography Open Database"}, "ground_state": {"method": "r²SCAN+rVV10", "program": "our DFT code", "energy_above_hull_meV_per_atom": 185, "magnetic_order": "none"}, "run_times": {"this_property": ["Our DFT code, r²SCAN+rVV10 single point with density of states (66 atoms, 3×3×3 k-mesh, 252-point k-mesh for the density of states): 5.3 min on 16 vCPUs (AMD EPYC)."]}}